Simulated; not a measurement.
{"formula": "Ba8Sb5Cl", "space_group": "I-4", "property": "spin–orbit splittings at the band edges", "method": {"name": "r²SCAN with spin–orbit coupling", "program": "dft", "known_error": "In our tests on 11 semiconductors with no atom heavier than tellurium, r²SCAN's split-off energies were typically 5% under the measured ones (in Carrier and Wei, arXiv:cond-mat/0403409), while its gaps are usually too narrow, and its spin splittings have had only one test against measurement (Sakano et al., arXiv:1205.3005)."}, "notes": ["The bands, and so the gap, were made self-consistent with spin–orbit coupling, with no atom moved.", "The remaining notes are on the crystal's structure and ground state.", "Without spin–orbit coupling, a narrow gap in r²SCAN+rVV10 of a compound of Sb, Te, Hg or Tl can be too wide as well as too narrow.", "With spin–orbit coupling a gap in r²SCAN+rVV10 is usually too narrow, so it needn't be nearer the real one than the gap without."], "values": {"r²SCAN_gap_without_the_coupling_eV": 1.19, "r²SCAN_gap_with_the_coupling_eV": 1.04, "valence_top_at": "Γ", "conduction_bottom_at": "Γ", "valence_spin_splitting_meV": 0, "valence_spin_splitting_coefficient_α_eV_Å": "under 0.05", "conduction_spin_splitting_meV": 0, "conduction_spin_splitting_coefficient_α_eV_Å": "under 0.05"}, "structure": {"cell": {"a": 10.369, "c": 10.441}, "sites": [["Ba", "8g", 0.0727, 0.1771, 0.301], ["Ba", "8g", 0.074, 0.3175, 0.9357], ["Sb", "2a", 0, 0, 0], ["Sb", "8g", 0.1279, 0.2482, 0.6206], ["Cl", "2c", 0, 0.5, 0.25]], "relaxed_in": "r²SCAN+rVV10", "starting_structure": "a calculated one from the Alexandria database"}, "ground_state": {"method": "r²SCAN+rVV10", "program": "dft", "energy_above_hull_meV_per_atom": 17, "magnetic_order": "none"}, "notes_on_the_results": {"notes": ["Without the coupling, the valence edge at Γ has three levels within 59 meV. With it, the second pair of levels there lies 40 meV lower than the first, and the third 490 meV lower. The closest fit to one threefold level has a split-off energy of 468 meV. That doesn't count as a value, since without the coupling another level lies 552 meV lower, and the coupling here may be strong enough to mingle the two.", "Without the coupling, the conduction edge isn't a threefold level that lies clear of the other bands, so it gets no split-off energy.", "Spins at the valence edge: the band's two branches lie within 1 meV of each other. Near Γ they have no splitting that is linear in k, or one with a coefficient under 0.05 eV Å. The fit gives about 0.013, which is too small to be resolved here.", "Spins at the conduction edge: the band's two branches lie within 1 meV of each other. Near Γ they have no splitting that is linear in k, or one with a coefficient under 0.05 eV Å. The fit gives about 0.015, which is too small to be resolved here."]}, "run_times": {"this_property": ["r²SCAN single point, 2 runs (14 atoms): 18 s (3×3×3 k-mesh) and 31 s (4×4×4 k-mesh) on 4 vCPUs (Intel Xeon).", "r²SCAN single point with band energies (14 atoms, 3×3×3 k-mesh, bands at 27 k-points): 22 s on 16 vCPUs (Intel Xeon).", "r²SCAN single point with band energies (14 atoms, 3×3×3 k-mesh, bands at 3 k-points): 18 s on 4 vCPUs (Intel Xeon).", "r²SCAN+SOC single point with band energies (14 atoms, 3×3×3 k-mesh, with a search for the band edges over many further k-points): 64 s on 16 vCPUs (AMD EPYC).", "Together these used 27 vCPU-minutes."]}}